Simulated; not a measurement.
{"formula": "BaNiAuP", "space_group": "P4/nmm", "property": "electric field gradients and quadrupole couplings", "method": {"name": "r²SCAN", "program": "our DFT code", "known_error": "These runs use's own PAW data, which differ from the ground state's."}, "notes": ["The gradients are for atoms at rest. Vzz is the tensor's principal value of largest size. A coupling is the size of eQVzz/h, for the isotope's tabulated quadrupole moment Q (Stone, IAEA, INDC(NDS)-0833, 2021).", "Spin–orbit coupling is left out, which can move the gradients at and beside Au. In our tests it moved some heavy elements' by next to nothing, and Bi's in Bi₂Se₃ by over half."], "caution": "Some of these results are doubtful; see the notes after them.", "structure": {"origin_choice": 2, "cell": {"a": 3.915, "c": 11.325}, "sites": [["Ba", "2c", 0.25, 0.25, 0.2514], ["Ni", "2a", 0.75, 0.25, 0], ["Au", "2b", 0.75, 0.25, 0.5], ["P", "2c", 0.25, 0.25, 0.9016]], "relaxed_in": "r²SCAN", "starting_structure": "a calculated one from the Alexandria database"}, "values": {"sites": {"Ba": {"Vzz_1e21_V_per_m2": -12.8, "asymmetry": 0.0, "isotope": "137Ba", "quadrupole_coupling_size_MHz": 73.1, "highest_NQR_line_MHz": 36.5}, "Ni": {"Vzz_1e21_V_per_m2": 0.6, "asymmetry": 0.0, "isotope": "61Ni", "quadrupole_coupling_size_MHz": 2.34, "highest_NQR_line_MHz": 1.17}, "Au": {"Vzz_1e21_V_per_m2": 42.4, "asymmetry": 0.0, "Vzz_axis": "along c", "isotope": "197Au", "quadrupole_coupling_size_MHz": 561, "highest_NQR_line_MHz": 281}, "P": {"Vzz_1e21_V_per_m2": 0.51, "asymmetry": 0.0}}}, "ground_state": {"method": "r²SCAN", "program": "our DFT code", "energy_above_hull_meV_per_atom": 84, "magnetic_order": "none"}, "notes_on_the_results": {"notes": ["By Löwdin's projections in our DFT code, Au's d orbitals hold 9.71 electrons, and dxy + dx²−y² − (dxz + dyz)/2 − dz² is −0.01, with z along the axis of Vzz. These counts move charge from anions to cations, so they compare only between sites with like neighbours, and to about 0.03 electron. A positive imbalance makes Vzz more positive, but uneven p orbitals, which aren't counted, often outweigh it.", "The gradient at Au is less sure than the known error says. Those of linear gold(I) were 11 to 38% too small, and those of square-planar gold(III) up to 1.9 mm/s off, most of all where the measured one is near zero.", "The gradient at Ni is less sure than the known error says. In our repeats of gradients over 0.3 × 10²¹ V/m² that passed our other checks, our DFT code's and VASP's sizes differed by over a quarter at 17 of 48 sites of Ni, against 4% of the sites of most other elements.", "At Ba, Ni and P, a coarser mesh of k-points may change the gradient by up to a quarter, or by 0.04 × 10²¹ V/m² where it is small."]}, "run_times": {"this_property": ["Our DFT code, r²SCAN single point with electric field gradients (8 atoms, 2,250 k-points): 53 s on 4 vCPUs (Intel Xeon).", "Our DFT code, r²SCAN single point with electric field gradients on a coarser k-mesh as a check (8 atoms, 1,024 k-points): 86 s on 4 vCPUs (Intel Xeon).", "Our DFT code, r²SCAN single point (8 atoms, 486 k-points): 17 s on 4 vCPUs (Intel Xeon).", "Together these used 10 vCPU-minutes."]}}